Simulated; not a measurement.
{"formula": "Tl5I2Cl3", "space_group": "C2/m", "property": "electric field gradients and quadrupole couplings", "method": {"name": "r²SCAN+rVV10", "program": "dft", "known_error": "In our tests on 74 crystals, 83 quadrupole couplings of various elements lay typically 10% from the measured ones, and within 25% four times in five, though small ones can be far off."}, "notes": ["The gradients are for atoms at rest. Vzz is the tensor's principal value of largest size. A coupling is the size of eQVzz/h, for the isotope's tabulated quadrupole moment Q (Stone, IAEA, INDC(NDS)-0833, 2021). A site's number counts its element's sites in the structure's order.", "Spin–orbit coupling is left out, which can move the gradients at and beside Tl and I. In our tests it moved some heavy elements' by next to nothing, and Bi's in Bi₂Se₃ by over half.", "We haven't compared a gradient at Tl1, Tl2 and Tl3 with measurement, so the known error doesn't cover it.", "The remaining notes are on the crystal's structure and ground state.", "Without spin–orbit coupling, the gap in r²SCAN+rVV10 of a halide of Tl or Pb is typically about 10% too narrow.", "With spin–orbit coupling a gap in r²SCAN+rVV10 is usually too narrow, so it needn't be nearer the real one than the gap without."], "caution": "Some of these results are doubtful; see the notes after them.", "values": {"sites": {"Tl1": {"Vzz_1e21_V_per_m2": -3.19, "asymmetry": 0.12}, "Tl2": {"Vzz_1e21_V_per_m2": -1.75, "asymmetry": 0.88}, "Tl3": {"Vzz_1e21_V_per_m2": 2.27, "asymmetry": 0.16}, "I": {"Vzz_1e21_V_per_m2": -1.82, "asymmetry": 0.95, "isotope": "127I", "quadrupole_coupling_size_MHz": 30.4, "highest_NQR_line_MHz": 8.09}, "Cl1": {"Vzz_1e21_V_per_m2": -0.83, "asymmetry": 0.68, "Vzz_axis": "at 50° to its shortest bond (to Tl)", "isotope": "35Cl", "quadrupole_coupling_size_MHz": 1.65, "highest_NQR_line_MHz": 0.885}, "Cl2": {"Vzz_1e21_V_per_m2": -1.19, "asymmetry": 0.57, "Vzz_axis": "along b", "isotope": "35Cl", "quadrupole_coupling_size_MHz": 2.35, "highest_NQR_line_MHz": 1.24}}}, "structure": {"cell": {"a": 16.591, "b": 4.673, "c": 11.465, "beta": 125.59}, "sites": [["Tl", "2a", 0, 0, 0], ["Tl", "4i", 0.0894, 0, 0.4219], ["Tl", "4i", 0.2929, 0, 0.1961], ["I", "4i", 0.3446, 0, 0.7353], ["Cl", "2d", 0, 0.5, 0.5], ["Cl", "4i", 0.1183, 0, 0.8651]], "relaxed_in": "r²SCAN+rVV10", "starting_structure": "a calculated one from the Alexandria database"}, "ground_state": {"method": "r²SCAN+rVV10", "program": "dft", "energy_above_hull_meV_per_atom": 41, "magnetic_order": "none"}, "notes_on_the_results": {"notes": ["By Löwdin's projections, Cl1's p orbital along the axis of Vzz holds 1.83 electrons, and the two across it 1.80 each on average; Cl2's p orbital along the axis of Vzz holds 1.83 electrons, and the two across it 1.80 each on average. These counts move charge from anions to cations, so they compare only between sites with like neighbours, and to about 0.03 electron. In our tests an imbalance of under 0.2 electron followed the gradient poorly.", "Where the asymmetry is near 1, Vzz's sign and axis say little."]}, "run_times": {"this_property": ["r²SCAN+rVV10 single point with electric field gradients (10 atoms, 120 k-points): 11 s on 16 vCPUs (Intel Xeon).", "r²SCAN+rVV10 single point (10 atoms, 120 k-points): 9 s on 16 vCPUs (AMD EPYC).", "Together these used 5.3 vCPU-minutes."]}}